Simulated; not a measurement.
{"formula": "Rb3K(SeO3)2", "space_group": "P-3m1", "property": "orbital make-up of the electronic states", "method": {"name": "r²SCAN, with Löwdin's projections of the states", "program": "our DFT code", "known_error": "In our tests on 61 crystals, our DFT code and VASP agreed within 0.05 eV on a centre and 1 point on a share nine times in ten, but another choice of orbitals often changes a share by 10 to 60% of itself, and typically moves a centre by 0.1 eV, or by 0.3 for an early metal's d and 0.7 for a metal's p."}, "notes": ["Our DFT code projects the states on free atoms' orbitals, made orthogonal by Löwdin's method, and our own script averages over energy, so counts and shares are approximate.", "A shell's centre is the mean energy of the middle 80% of its filled states, over all its element's atoms, and its marks are the means around their 10% and 90% points. Its count includes its share of the bonds, so a formally empty shell has one too.", "What a shell has below the lowest energy that is counted, as in the 2s bands of N, O and F, is left out, so its count can be short.", "Energies are from the valence-band top, and states are counted down to −12 eV, or −17 for Rb 4p and K 3p. A shell may have gaps between its marks, so its centre is a mean and needn't be a level. Weight in a distant band can pull a mark far out, and the centre too.", "The shares of the highest filled and the lowest empty state are means over any states that are degenerate with them. Those within 0.3 eV can differ, since a flatter band nearby can outweigh that state.", "These states are calculated without spin–orbit coupling, which would split Rb 4p and Se 4p.", "The remaining notes are on the crystal's structure and ground state.", "The gap in r²SCAN is typically 20 to 30% too narrow, by our tests."], "caution": "Some of these results are doubtful; see the notes after them.", "structure": {"cell": {"a": 6.249, "c": 7.385}, "sites": [["Rb", "1a", 0, 0, 0], ["Rb", "2d", "1/3", "2/3", 0.3508], ["K", "1b", 0, 0, 0.5], ["Se", "2d", "1/3", "2/3", 0.8201], ["O", "6i", 0.1918, 0.8082, 0.7222]], "relaxed_in": "r²SCAN", "starting_structure": "a calculated one from the Open Quantum Materials Database"}, "values": {"filled_shells": {"Rb 4p": {"electrons_per_atom": 6.0, "centre_eV": -9.27, "lower_mark_eV": -9.5, "upper_mark_eV": -9.0}, "K 3p": {"electrons_per_atom": 6.0, "centre_eV": -11.6, "lower_mark_eV": -11.7, "upper_mark_eV": -11.0}, "Se 4p": {"electrons_per_atom": 2.2, "centre_eV": -4.39, "lower_mark_eV": -5.9, "upper_mark_eV": -1.5}, "O 2p": {"electrons_per_atom": 5.0, "centre_eV": -1.94, "lower_mark_eV": -5.2, "upper_mark_eV": -0.4}}, "shares_within_0.3_eV_of_the_valence_band_top_percent": {"O 2p": 72, "Se 4p": 12, "the rest": 16}, "shares_within_0.3_eV_of_the_conduction_band_bottom_percent": {"Se 4p": 35, "O 2p": 21, "the rest": 43}, "shares_of_the_highest_filled_state_percent": {"O 2p": 76, "Se 4p": 11, "the rest": 13}, "shares_of_the_lowest_empty_state_percent": {"Se 4p": 33, "O 2p": 20, "the rest": 47}}, "ground_state": {"method": "r²SCAN", "program": "our DFT code", "energy_above_hull_meV_per_atom": 0, "magnetic_order": "none"}, "notes_on_the_results": {"notes": ["The highest energy at which Rb 4p holds most of the states is −8.76 eV, and the next band begins 3.80 eV above that. The highest energy at which K 3p holds most of the states is −11.51 eV, and the next band begins 1.35 eV above that.", "The rest of the states lies in shells that aren't named, such as most elements' outer s, or in no orbital, as between the atoms. At the conduction-band bottom it is so large that the named shells are a poor description. Most metals' empty p shells aren't projected on, so their neighbours' counts and shares take in part of that weight."]}, "run_times": {"this_property": ["Our DFT code, r²SCAN single point with density of states (12 atoms, 100 k-points, 800-point k-mesh for the density of states): 11 s on 16 vCPUs (AMD EPYC)."]}}